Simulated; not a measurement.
{"formula": "InPTe4", "space_group": "P-42c", "property": "band gap under pressure", "method": {"name": "r²SCAN+rVV10, from cells of slightly less and more volume with the shape and atoms relaxed, at 0 K", "program": "dft", "known_error": "In our tests of r²SCAN on nine mostly stiff crystals without moments, the gap's dE/d ln V was on average 1.0 eV from the measured one and its dE/dP 7 meV per GPa, though a soft crystal's error per GPa can be many times that."}, "notes": ["Its molecules, chains or layers are only weakly bound to one another, so the modulus, and any slope per GPa, is rough.", "The slopes leave out spin–orbit coupling, which can change them.", "The remaining notes are on the crystal's structure and ground state.", "Without spin–orbit coupling, a narrow gap in r²SCAN+rVV10 of a compound of Sb, Te, Hg or Tl can be too wide as well as too narrow."], "structure": {"cell": {"a": 6.97, "c": 9.162}, "sites": [["In", "2a", 0, 0, 0.25], ["P", "2b", 0.5, 0, 0.25], ["Te", "8n", 0.1906, 0.2786, 0.5885]], "relaxed_in": "r²SCAN+rVV10", "starting_structure": "a guess, made by putting other elements into a structure that a learned potential had relaxed, and scaling its cell"}, "values": {"gap_slope_with_pressure_meV_per_GPa": -317, "gap_slope_with_log_volume_eV": 4.84, "least_direct_gap_slope_with_log_volume_eV": 5.86, "hydrostatic_bulk_modulus_GPa": 15.3}, "ground_state": {"method": "r²SCAN+rVV10", "program": "dft", "energy_above_hull_meV_per_atom": 132, "band_gap_eV": 0.6, "band_gap_with_spin_orbit_eV": 0.56, "magnetic_order": "none"}, "notes_on_the_results": {"notes": ["With 2% less and more volume (steps of 0.02 in ln V), and the shape and atoms relaxed, the pressure changes by +0.32 and −0.29 GPa, which is a bulk modulus of 15.3 GPa. Each 1% of volume changes a by 0.24% and c by 0.51%.", "The r²SCAN+rVV10 gap changes by −100 meV when squeezed and by +93 meV when stretched, so dE/d ln V is 4.84 eV and dE/dP is −316.6 meV per GPa.", "The least direct gap changes by −119 meV when squeezed and by +115 meV when stretched, so its dE/d ln V is 5.86 eV and its dE/dP is −383.5 meV per GPa.", "The remaining notes are on the crystal's structure and ground state.", "Another structure of this formula, one built by analogy with a form of InPS₄, in space group I-4, lies 15 meV per atom below the crystal."]}, "run_times": {"this_property": ["r²SCAN+rVV10 relaxation in a fixed cell, 5 runs (12 atoms, 96 k-points): from 13 s (3 steps) to 23 s (4 steps) on 16 vCPUs, summing to 87 s.", "r²SCAN+rVV10 single point with band energies, 3 runs (12 atoms, 64 k-points): from 10 s (bands at 31 k-points) to 13 s (bands at 23 k-points) on 16 vCPUs (AMD EPYC), summing to 33 s.", "Together these used 32 vCPU-minutes."]}}